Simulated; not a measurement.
{"formula": "CeCu2Si2", "space_group": "I4/mmm", "property": "relaxed structure and ground state", "method": {"name": "r²SCAN0", "program": "dft", "in_general": "The crystal is relaxed with density functional theory in a plane-wave PAW code, using r²SCAN0, a hybrid of r²SCAN with a quarter of exact exchange, with spin. DFT starts from a learned potential's guess (PET-MAD or PET-OMat) where that lies near the starting structure, and from the starting structure too where the guess goes far. A few collinear magnetic orders are tried wherever a moment survives, and the relaxation keeps the starting symmetry unless such an order lowers it. All this is at 0 K, for perfectly ordered crystals, without zero-point energy, spin–orbit coupling, a Hubbard U or long-range dispersion forces. Here r²SCAN relaxes each crystal first and searches its magnetic orders. r²SCAN0 then relaxes it again on a coarser k-mesh, and its energy is corrected to the usual mesh by the change that r²SCAN shows between the two. In HSE06, where we tested it, that leaves an error of about 2 meV per atom in an insulator, and up to 20 in a metal. Where both functionals give a crystal no moments and a gap of over 0.15 eV, and r²SCAN shows that the coarser mesh displaces its structure, that is corrected in the same way.", "caveats": ["Elemental Ce has several states of the f electrons in r²SCAN0, and we haven't checked that the lowest is found. So a formation energy is less sure than usual."]}, "notes": ["Ce's 4f electrons are in the valence. Functionals often place such levels poorly, and we haven't tested r²SCAN0 on them.", "r²SCAN0 began from r²SCAN's result, and ran on a coarser k-mesh. Its energy is corrected to the usual mesh by the change that r²SCAN shows between the two, which in a metal leaves it uncertain by 5 to 20 meV per atom.", "Elemental Ce has several states of the f electrons in r²SCAN0, and we haven't checked that the lowest is found. So a formation energy is less sure than usual."], "structure": {"cell": {"a": 4.101, "c": 9.891}, "sites": [["Ce", "2a", 0, 0, 0], ["Cu", "4d", 0, 0.5, 0.25], ["Si", "4e", 0, 0, 0.3786]], "relaxed_in": "r²SCAN0", "starting_structure": "a measured one from the Crystallography Open Database", "before_relaxation": {"space_group": "I4/mmm", "cell": {"a": 4.092, "c": 9.91}, "sites": [["Ce", "2a", 0, 0, 0], ["Cu", "4d", 0, 0.5, 0.25], ["Si", "4e", 0, 0, 0.3794]]}}, "values": {"volume_Å3_per_atom": 16.63, "density_g_per_cm3": 6.46, "formation_energy_eV_per_atom": -0.689, "band_gap_eV": 0.0, "magnetic_order": "antiferromagnetic", "net_spin_moment_μB_per_formula_unit": 0.0, "largest_atomic_spin_moment_μB": 0.99}, "measured": ["Measured at 198 K: a = 4.092 Å and c = 9.910 Å (Cao et al., Crystal Growth & Design, 2011; COD 4500157). The relaxed volume is 0.2% larger. In the measured cell, the relaxed fractional coordinates put every atom within 0.01 Å of its measured place."], "notes_on_the_results": {"notes": ["Relaxed CeCu₂Si₂: space group I4/mmm, 5 atoms in the primitive cell, 16.63 Å³ per atom, 6.46 g/cm³", "Neighbours: Ce has 8 Si at 3.14 Å and 8 Cu at 3.21 Å [2 more Si at 3.74 Å]. Cu has 4 Si at 2.41 Å, 4 Cu at 2.90 Å and 4 Ce at 3.21 Å. Si has 1 Si at 2.40 Å, 4 Cu at 2.41 Å and 4 Ce at 3.14 Å [1 more Ce at 3.74 Å].", "Formation energy: −0.689 eV per atom, from distorted fcc Ce (space group I4/mmm, ferromagnetic in the lowest state that our search found in r²SCAN0), fcc Cu (space group Fm-3m) and Si (space group Fd-3m).", "Magnetism: antiferromagnetic, with no net moment. Spins are opposed in half of the Ce–Ce pairs at 4.10 Å and in half at 5.73 Å. The spins form alternating (101) layers, 3.8 Å apart. The moments within atomic spheres, whose radii are about 0.4 of each atom's shortest bond and so grow with it, are Ce ±0.99 μB. r²SCAN searched the magnetic orders from five collinear starts, and its best with opposed spins was then relaxed in r²SCAN0, as were parallel spins. In r²SCAN0 it lies 14.3 meV per Ce below them, give or take 100 on these k-meshes, which is too little to rank them. In r²SCAN itself, the best order with opposed spins lies 9.5 meV per Ce below parallel spins.", "r²SCAN had relaxed the crystal to 16.40 Å³ per atom.", "Band gap (r²SCAN0): none, so it is a metal."]}, "run_times": {"this_calculation": ["r²SCAN single point, 14 runs: from 13 s (5 atoms, 400 k-points, light settings) to 2.6 min (10 atoms, 108 k-points, spin-polarised) on 4 vCPUs, summing to 9.9 min.", "r²SCAN single point, 5 runs (10 atoms, spin-polarised): from 13 s (256 k-points, light settings) to 12 min (576 k-points) on 16 vCPUs, summing to 22 min.", "r²SCAN relaxation (5 atoms, 512 k-points, spin-polarised, 7 steps): 2.4 min on 4 vCPUs (Intel Xeon).", "r²SCAN relaxation, 3 runs (spin-polarised): from 22 s (5 atoms, 1,125 k-points, 3 steps) to 7.2 min (10 atoms, 240 k-points, 4 steps) on 16 vCPUs, summing to 8.8 min.", "r²SCAN0 single point, 4 runs (spin-polarised): from 43 s (5 atoms, 6×6×6 k-mesh) to 18 min (10 atoms, 108 k-points) on 16 vCPUs, summing to 32 min.", "PBEsol+U single point, 4 runs (spin-polarised): from 3 s (5 atoms, 32 k-points) to 19 s (10 atoms, 25 k-points) on 4 vCPUs (AMD EPYC), summing to 37 s.", "PBEsol+U search for the lowest filling of the orbitals, 2 runs (spin-polarised, light settings): 5 s (5 atoms, 32 k-points) and 20 s (10 atoms, 25 k-points) on 4 vCPUs (AMD EPYC).", "r²SCAN0 relaxation, 2 runs (spin-polarised, 5 steps): 4.7 min (5 atoms, 6×6×6 k-mesh) and 27 min (10 atoms, 108 k-points) on 16 vCPUs (AMD EPYC).", "Together these used 26 vCPU-hours."]}}